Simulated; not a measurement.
{"formula": "RbKP3", "space_group": "Fmmm", "property": "effective masses", "method": {"name": "r²SCAN+rVV10 without spin–orbit coupling or phonons, as the bare bands' conductivity masses, averaged over each edge's carriers at 300 K", "program": "The DFT code and BoltzTraP2 26.3.1", "known_error": "In our tests against HSE06 with spin–orbit coupling, r²SCAN's mean masses were 8% off for the electrons of 12 semiconductors and 13% off for the holes of nine, which were mostly too light."}, "notes": ["A carrier's mass is the harmonic mean over directions.", "The distance to the next band is the least at one k-point, among the states within 0.1 eV of the edge.", "Coordinates of k are in the reciprocal axes of the conventional cell."], "caution": "The crystal's structure or ground state is in some doubt; see the notes after the results.", "structure": {"cell": {"a": 8.501, "b": 9.416, "c": 14.841}, "sites": [["Rb", "8f", 0.25, 0.25, 0.25], ["K", "8h", 0, 0.2299, 0], ["P", "8i", 0, 0, 0.355], ["P", "16n", 0.2199, 0, 0.4274]], "relaxed_in": "r²SCAN+rVV10", "starting_structure": "a calculated one, made by putting other elements into a structure from the Materials Project or the Crystallography Open Database and relaxing it with the learned potential PET-OMat"}, "values": {"electron_mass_mₑ": 0.7, "electron_masses_by_direction_mₑ": {"along c": 0.36, "along b": 1.0, "along a": 2.1}, "electron_density_of_states_mass_mₑ": 1.1, "effective_density_of_conduction_states_at_300_K_per_cm3": 2.7e+19, "conduction_bottom_at": "zone-boundary point k = (0, 1, 0)", "distance_to_the_next_conduction_band_eV": 0.26, "hole_mass_mₑ": 0.75, "hole_masses_by_direction_mₑ": {"along b": 0.49, "along a": 0.78, "along c": 1.5}, "hole_density_of_states_mass_mₑ": 0.77, "effective_density_of_valence_states_at_300_K_per_cm3": 1.7e+19, "valence_top_at": "zone-boundary point k = (0, 1, 0)", "distance_to_the_next_valence_band_eV": 0.79}, "ground_state": {"method": "r²SCAN+rVV10", "program": "dft", "energy_above_hull_meV_per_atom": 0, "magnetic_order": "none"}, "notes_on_the_results": {"notes": ["The remaining notes are on the crystal's structure and ground state.", "At its size, the gap in r²SCAN+rVV10 is typically 20 to 40% too narrow, by our tests, and can be under half the real one."]}, "run_times": {"this_property": ["r²SCAN+rVV10 single point with band energies (10 atoms, 32 k-points, bands at 42 k-points): 16 s on 4 vCPUs (Intel Xeon).", "r²SCAN+rVV10 single point with band energies, 5 runs (10 atoms, 32 k-points): from 5 s (bands at 131 k-points) to 24 s (bands at 320 k-points) on 16 vCPUs, summing to 56 s.", "BoltzTraP2, band interpolation and Boltzmann transport (10 atoms, 4 bands, 612 irreducible k-points): 15 s on 4 vCPUs (AMD EPYC).", "Together these used 17 vCPU-minutes."]}}